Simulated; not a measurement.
{"formula": "AuSn4", "space_group": "Ccce", "property": "relaxed structure and ground state", "method": {"name": "PBEsol", "program": "dft", "in_general": "The crystal is relaxed with density functional theory in a plane-wave PAW code, using PBEsol, a GGA functional, with spin. DFT starts from a learned potential's guess (PET-MAD or PET-OMat) where that lies near the starting structure, and from the starting structure too where the guess goes far. A few collinear magnetic orders are tried wherever a moment survives, and the relaxation keeps the starting symmetry unless such an order lowers it. All this is at 0 K, for perfectly ordered crystals, without zero-point energy, spin–orbit coupling, a Hubbard U or long-range dispersion forces."}, "values": {"volume_Å3_per_atom": 24.89, "density_g_per_cm3": 8.96, "formation_energy_eV_per_atom": -0.106, "band_gap_eV": 0.0, "magnetic_order": "none"}, "structure": {"origin_choice": 2, "cell": {"a": 6.538, "b": 11.707, "c": 6.504}, "sites": [["Au", "4a", 0, 0.25, 0.25], ["Sn", "16i", 0.1625, 0.1198, 0.5835]], "relaxed_in": "PBEsol", "starting_structure": "a calculated one from the Materials Project", "before_relaxation": {"space_group": "Ccce", "origin_choice": 2, "cell": {"a": 6.494, "b": 11.966, "c": 6.567}, "sites": [["Au", "4a", 0, 0.25, 0.25], ["Sn", "16i", 0.1645, 0.119, 0.5827]]}}, "measured": ["Measured at an unlisted temperature, in space group Aea2: a = 6.512 Å, b = 6.516 Å and c = 11.707 Å (Journal of the Less Common Metals, 1984; COD 1510307). The relaxed volume is 0.2% larger. The relaxed crystal is more symmetric than the measured one: its cell's shape differs by strains of up to 0.3%, and its atoms are displaced by up to 0.09 Å."], "notes_on_the_results": {"notes": ["Relaxed AuSn₄: space group Ccce, 10 atoms in the primitive cell, 24.89 Å³ per atom, 8.96 g/cm³", "Neighbours: Au has 8 Sn (4 at 2.86 and 4 at 2.89 Å) [square antiprism]. Sn has 2 Au at 2.86 and 2.89 Å and 7 Sn (2 at 3.03 and 5 at 3.43 to 3.45 Å).", "Formation energy: −0.106 eV per atom, from fcc Au (space group Fm-3m) and white Sn (space group I4_1/amd; PBEsol puts this form 26 meV per atom lower than grey Sn).", "Magnetism: no moments survive from a start with parallel spins.", "Band gap (PBEsol): none, so it is a metal. The density of states at the Fermi level, averaged over about 0.1 eV, is 0.46 per eV per atom."]}, "run_times": {"this_calculation": ["The learned potential PET-MAD, first guess at the structure, which DFT may not use (10 atoms): 12 s on 4 vCPUs (AMD EPYC).", "PBEsol single point, 4 runs (10 atoms): from 8 s (128 k-points, light settings) to 24 s (360 k-points) on 4 vCPUs (Intel Xeon), summing to 52 s.", "PBEsol relaxation (10 atoms, 144 k-points, 5 steps): 18 s on 4 vCPUs (Intel Xeon).", "PBEsol relaxation (10 atoms, 360 k-points, 4 steps): 13 s on 16 vCPUs (Intel Xeon).", "PBEsol single point with band energies (10 atoms, 180 k-points, bands at 166 k-points): 9 s on 16 vCPUs (AMD EPYC).", "Together these used 11 vCPU-minutes."]}}